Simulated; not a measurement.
{"formula": "YNiPdGe2", "space_group": "I-4m2", "property": "relaxed structure and formation energy", "method": {"name": "r²SCAN", "program": "dft", "known_error": "On alloys and other crystals with few anions or none in our tests, it missed measured formation enthalpies by 0.05 eV per atom and volumes by 1.5% on average. Its competing phases and elements may have used any of our builds. Put on one zero, their energies agreed within 0.13 meV per atom in nine of ten, but about one magnetic run in fifty ended in another state."}, "notes": ["A learned potential took the relaxation's first steps, and DFT finished it. No distortion of lower symmetry was looked for, except any that an order of spins or orbitals brings, so the crystal may be unstable against one.", "The hull is built from a list of measured and predicted phases of these elements, in the same method. Most of those were relaxed by a learned potential and then loosely by DFT, which in a few left the potential's cell as it was.", "In our tests the cohesive energies of 22 transition metals missed by 0.4 eV per atom on average, and a compound carries its elements' errors in proportion.", "The states at the Fermi level are averaged over about 0.1 eV.", "Our list of phases has no other structure of this formula, so none was compared."], "structure": {"cell": {"a": 4.145, "c": 9.968}, "sites": [["Y", "2a", 0, 0, 0], ["Ni", "2c", 0, 0.5, 0.25], ["Pd", "2d", 0, 0.5, 0.75], ["Ge", "4e", 0, 0, 0.3765]], "relaxed_in": "r²SCAN", "before_relaxation": {"source": "a calculated one from the Alexandria database", "space_group": "I-4m2", "cell": {"a": 4.175, "c": 10.072}, "sites": [["Y", "2a", 0, 0, 0], ["Ni", "2c", 0, 0.5, 0.25], ["Pd", "2d", 0, 0.5, 0.75], ["Ge", "4e", 0, 0, 0.3769]]}}, "values": {"formation_energy_eV_per_atom": -0.742, "energy_above_hull_meV_per_atom": 35, "cohesive_energy_eV_per_atom": 4.87, "band_gap_eV": 0.0, "states_at_fermi_level_per_eV_per_atom": 0.58, "unenhanced_sommerfeld_coefficient_mJ_per_K2_per_mol_of_atoms": 1.36, "density_g_per_cm3": 7.74, "volume_Å3_per_atom": 17.13, "magnetic_order": "none", "dimensions_of_bonding": 3, "is_polar": false, "nearest_neighbours_Å": {"Ni–Ge": 2.43, "Pd–Ge": 2.43, "Y–Ge": 3.18}, "neighbours": {"Y": "8 Ge at 3.18 Å, 4 Ni at 3.24 Å and 4 Pd at 3.24 Å [2 more Ge at 3.75 Å]", "Ni": "4 Ge at 2.43 Å, 4 Pd at 2.93 Å and 4 Y at 3.24 Å", "Pd": "4 Ge at 2.43 Å, 4 Ni at 2.93 Å and 4 Y at 3.24 Å", "Ge": "2 Ni at 2.43 Å, 2 Pd at 2.43 Å, 1 Ge at 2.46 Å and 4 Y at 3.18 Å [1 more Y at 3.75 Å]"}, "lowest_mixture_of_other_formulas": [{"formula": "YNi2Ge2", "space_group": "I4/mmm", "share_of_atoms": 0.5, "formation_energy_eV_per_atom": -0.717, "structure_is_from": "the Materials Project"}, {"formula": "YPd2Ge2", "space_group": "I4/mmm", "share_of_atoms": 0.5, "formation_energy_eV_per_atom": -0.837, "structure_is_by_analogy": true}], "energy_above_that_mixture_meV_per_atom": 35}, "notes_on_the_results": {"notes": ["The formation energy is relative to hcp Y (ferromagnetic in r²SCAN, unlike the real metal; the moments lower that metal by about 40 meV per Y atom), ferromagnetic fcc Ni, fcc Pd (ferromagnetic in r²SCAN, unlike the real metal; the moments lower that metal by about 10 meV per Pd atom) and diamond Ge.", "No lower state came from starting with parallel or opposed spins."]}, "run_times": {"relaxation_and_ground_state": ["The learned potential PET-OMat, first guess at the structure, which DFT may not use (5 atoms): 10 s on 4 vCPUs (AMD EPYC).", "r²SCAN single point, 11 runs: from 8 s (5 atoms, 400 k-points, light settings) to 35 s (10 atoms, 216 k-points, spin-polarised, light settings) on 4 vCPUs (AMD EPYC), summing to 2.6 min.", "r²SCAN single point (10 atoms, 256 k-points, spin-polarised, light settings): 18 s on 16 vCPUs (AMD EPYC).", "r²SCAN relaxation, 2 runs (5 atoms, 5 steps): 20 s (512 k-points) and 26 s (1,125 k-points) on 4 vCPUs (AMD EPYC).", "r²SCAN single point with band energies (5 atoms, 512 k-points, bands at 284 k-points): 26 s on 4 vCPUs (AMD EPYC).", "Together these used 21 vCPU-minutes."]}}